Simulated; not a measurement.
{"material": "amorphous Si oxynitride with 42% N", "nominal_atomic_percent": {"N": 26.17, "O": 36.14, "Si": 37.69}, "how_its_cells_were_made": "The learned potential PET-MAD-S 1.6 cooled 6 melts of about 100 atoms (starting temperature 3800 to 4300 K) at 83 to 95 K/ps, with its pressure corrected to DFT's, to 45% of their starting temperature, and then to 300 K in a few ps. VASP, in r²SCAN+rVV10 without spin, then relaxed each glass's atoms and volume at 0 K. Springs kept the hot anions from pairing. So fast a quench leaves more disorder than a real glass has, and the composition may really crystallise or unmix.", "cell": "Number 5 of 6. One cell's values scatter about the glass's.", "atoms_in_the_cell": {"N": 26, "O": 35, "Si": 37}, "structure": {"method": "A learned potential's quench, last relaxed in r²SCAN+rVV10 by our DFT code.", "cubic_cell_side_angstrom": 10.776, "positions_angstrom": {"N": [[2.69, 10.48, 8.93], [3.97, 6.88, 8.1], [6.77, 7.42, 7.17], [0.52, 9.18, 10.21], [9.16, 6.73, 8.12], [0.56, 10.04, 2.18], [4.25, 3.46, 7.0], [9.17, 0.04, 0.49], [5.43, 9.38, 8.6], [5.43, 6.91, 10.06], [1.0, 1.06, 10.71], [2.25, 9.74, 4.51], [0.38, 0.86, 4.5], [3.6, 9.08, 6.68], [2.53, 6.8, 0.05], [7.24, 0.72, 9.31], [10.63, 8.59, 4.44], [9.65, 7.64, 2.22], [0.91, 10.09, 6.87], [9.32, 2.13, 2.62], [10.49, 6.32, 10.61], [7.07, 3.55, 3.83], [7.07, 2.57, 6.63], [4.99, 0.84, 7.57], [1.5, 7.85, 8.46], [8.02, 6.42, 0.22]], "O": [[2.58, 1.59, 5.86], [8.49, 9.13, 8.98], [8.94, 4.89, 2.12], [6.17, 7.14, 2.1], [3.77, 4.67, 9.56], [4.31, 8.09, 4.01], [10.26, 4.56, 6.89], [9.95, 0.71, 8.85], [7.78, 9.38, 4.3], [4.91, 2.24, 5.04], [2.86, 3.19, 1.86], [8.6, 4.57, 8.99], [2.85, 2.34, 9.1], [7.79, 5.01, 6.23], [6.99, 0.97, 4.15], [8.3, 6.97, 4.87], [1.97, 4.29, 7.51], [0.38, 2.11, 6.87], [9.34, 2.96, 5.09], [3.7, 1.06, 0.42], [5.82, 6.18, 4.63], [1.56, 5.28, 2.32], [2.7, 0.89, 2.87], [1.71, 7.76, 2.44], [7.11, 10.39, 6.62], [0.32, 3.26, 9.1], [0.68, 3.32, 3.63], [7.4, 2.61, 1.3], [5.16, 10.24, 4.83], [2.99, 3.95, 4.41], [3.93, 6.14, 2.43], [9.49, 2.59, 10.77], [1.8, 7.44, 5.93], [5.08, 1.94, 2.48], [9.15, 8.79, 6.45]], "Si": [[0.13, 10.42, 0.58], [1.22, 9.57, 8.59], [3.26, 3.7, 8.36], [1.08, 0.88, 6.08], [6.0, 2.18, 3.76], [8.19, 3.48, 2.48], [8.76, 1.63, 1.08], [5.5, 2.27, 6.83], [0.54, 3.54, 7.55], [4.06, 10.21, 7.92], [2.02, 3.92, 3.05], [6.77, 10.41, 5.04], [8.92, 5.16, 7.5], [5.49, 7.71, 8.36], [6.49, 6.85, 0.55], [1.46, 0.02, 3.41], [2.58, 1.03, 10.01], [0.21, 8.41, 2.75], [5.07, 6.88, 3.33], [3.81, 6.29, 9.74], [8.64, 10.71, 9.57], [1.11, 8.91, 5.53], [6.42, 10.77, 8.11], [9.08, 6.02, 9.69], [3.6, 1.76, 1.86], [8.39, 8.16, 7.69], [7.81, 3.34, 5.42], [2.72, 7.67, 7.27], [10.57, 1.92, 9.81], [3.84, 9.32, 4.98], [3.45, 2.92, 5.55], [7.02, 6.48, 5.7], [10.3, 2.24, 3.96], [9.41, 6.31, 1.35], [9.0, 8.45, 4.86], [1.0, 7.46, 10.1], [2.46, 6.51, 1.78]]}}, "density": {"method": "The volume that VASP's r²SCAN+rVV10 gave after the learned potential's quench.", "known_error": "It was 4% from the measured density (root mean square) in 45 oxide glasses and dense films.", "g_per_cm3": 2.61}, "thermal_conductivity": {"method": "Calculated by the harmonic theory of Allen and Feldman, in r²SCAN+rVV10 without spin, by our plane-wave PAW DFT code. That relaxed the cell's atoms again at its volume, to 0.003 eV/Å, and found its force constants by perturbation theory, at 500 eV and Γ. They were interpolated to 4×4×4 wavevectors, with the long-ranged forces of the Born charges. A mode's diffusivity sums its couplings to the others by the heat flux, and we gave that sum's delta function a Gaussian's standard deviation of 1.7 meV, which is four spacings of the lower half of the modes. The modes have Bose–Einstein statistics, and the structure is frozen at every temperature. Anharmonicity, the long free paths of sound waves, any electrons' heat and a film's interfaces are left out.", "known_error": "It usually reads low, and it failed its check on films. For about 55 bulk oxide glasses at room temperature, it gave a median 0.8 of the measured value, and 0.65 to 1.1 for eight in ten. About a quarter of those were measured as diffusivities, which we multiplied by our own heat capacities. For 19 oxide and nitride films the median was 0.8 too, but that range was 0.5 to 1.6, and it predicted the changes between one laboratory's films no better than assuming none. In–Zn and In–Ga–Zn oxides read 0.45 to 0.75, and no oxide of Hf or Zr could be checked. Other temperatures are nearly unchecked, and the cold values can be much lower still, as Si₃N₄'s was at 100 K.", "at_300_k_w_per_m_k": 1.03, "along_x_y_and_z_at_300_k_w_per_m_k": [1.07, 0.886, 1.14], "by_temperature_w_per_m_k": {"100 K": 0.41, "150 K": 0.636, "200 K": 0.806, "250 K": 0.934, "300 K": 1.03, "400 K": 1.17, "500 K": 1.25, "600 K": 1.31}}, "dielectric_response": {"method": "Perturbation theory in r²SCAN+rVV10 by our DFT code, on a shifted 2×2×2 mesh, with the ions' part from the harmonic modes at Γ. One soft mode can dominate that part in a cell.", "known_error": "These weren't themselves checked against measurements. In 356 oxide cells both constants were a median 2% above those of a method in VASP, whose static constant erred by about 25% against measured oxides. That one was 1.6 to 1.8 times too high for five of nine films with much La or Zr, and only 0.4 to 0.6 of the four highest measured constants, those of Nb₂O₅, SrTa₂O₆, LaLuO₃ and a bismuth borate.", "electronic_dielectric_constant": 2.93, "static_dielectric_constant": 5.71, "mean_born_charges_e": {"N": -2.15, "O": -1.79, "Si": 3.2}}, "run_times": ["r²SCAN+rVV10 relaxation, perturbation theory with a field and Allen–Feldman sums in our DFT code (98 atoms): 353 s on 16 vCPUs (AMD EPYC)."]}